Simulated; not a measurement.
{"formula": "Ba3(PSe4)(PO4)", "space_group": "P-1", "property": "elastic stiffness", "method": {"name": "r²SCAN, from the stresses under strains of about 1% with the atoms relaxed, at 0 K", "program": "dft", "known_error": "In our tests of r²SCAN on semiconductors and insulators without moments, the bulk modulus was typically 6% from the measured one (167 crystals), and the shear modulus 4%, mostly too high (57)."}, "notes": ["The constants are the independent ones, in Voigt's notation, with x along a and y in the plane of a and b.", "The first three moduli are a polycrystal's, as Hill's means of Reuss's and Voigt's bounds, and they give the sound speeds and the Debye temperature. The hydrostatic bulk modulus is a single crystal's, in the limit of zero pressure. The minimum conductivity is Cahill's estimate of what vibrations alone would carry in the same solid fully disordered, at high temperature, and isn't the crystal's.", "An elastically stable crystal can still have unstable vibrations.", "The remaining notes are on the crystal's structure and ground state.", "The gap in r²SCAN is typically 20 to 30% too narrow, by our tests."], "structure": {"cell": {"a": 6.838, "b": 7.162, "c": 12.753, "alpha": 82.3, "beta": 78.69, "gamma": 80.84}, "sites": [["Ba", "2i", 0.0407, 0.1851, 0.3512], ["Ba", "2i", 0.291, 0.7293, 0.113], ["Ba", "2i", 0.3534, 0.3171, 0.623], ["P", "2i", 0.1395, 0.6953, 0.3858], ["P", "2i", 0.394, 0.803, 0.8076], ["O", "2i", 0.0474, 0.1729, 0.5625], ["O", "2i", 0.0697, 0.5597, 0.3208], ["O", "2i", 0.254, 0.5946, 0.4744], ["O", "2i", 0.2801, 0.8203, 0.3054], ["Se", "2i", 0.2002, 0.0564, 0.8661], ["Se", "2i", 0.2458, 0.5465, 0.8578], ["Se", "2i", 0.3416, 0.2342, 0.1121], ["Se", "2i", 0.466, 0.8367, 0.6305]], "relaxed_in": "r²SCAN", "starting_structure": "a calculated one from the Materials Project"}, "values": {"bulk_modulus_GPa": 35.5, "shear_modulus_GPa": 14.6, "young_modulus_GPa": 38.5, "poisson_ratio": 0.32, "elastically_stable": true, "elastic_constants_GPa": {"C11": 70.1, "C12": 18.9, "C13": 23.3, "C22": 72.0, "C23": 21.0, "C33": 58.0, "C44": 8.8, "C55": 15.8, "C66": 11.0, "C14": -0.5, "C15": 3.5, "C16": -1.2, "C24": -7.2, "C25": 0.6, "C26": -2.5, "C34": -0.3, "C35": -4.2, "C36": -2.2, "C45": -0.8, "C46": -1.1, "C56": -1.5}, "density_g_per_cm3": 4.72, "hydrostatic_bulk_modulus_GPa": 34.8, "bulk_modulus_bounds_GPa": [34.8, 36.3], "shear_modulus_bounds_GPa": [12.9, 16.2], "universal_anisotropy_index": 1.3, "bulk_over_shear_modulus": 2.43, "young_moduli_along_x_y_z_GPa": [57.4, 56.4, 44.8], "linear_compressibilities_along_x_y_z_per_TPa": [8.1, 9.78, 10.9], "longitudinal_sound_speed_km_per_s": 3.41, "transverse_sound_speed_km_per_s": 1.76, "mean_sound_speed_km_per_s": 1.97, "debye_temperature_K": 206, "minimum_lattice_thermal_conductivity_W_per_m_K": 0.48}, "ground_state": {"method": "r²SCAN", "program": "dft", "energy_above_hull_meV_per_atom": 0, "magnetic_order": "none"}, "run_times": {"this_property": ["r²SCAN relaxation in a fixed cell for the elastic constants, 13 runs (26 atoms, 32 k-points): from 34 s (5 steps) to 89 s (8 steps) on 16 vCPUs (AMD EPYC), summing to 12 min."]}}